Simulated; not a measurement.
{"formula": "TlHg2PuBr8", "space_group": "P-1", "property": "relaxed structure and formation energy", "method": {"name": "r²SCAN+rVV10", "program": "dft", "known_error": "On compounds of Pa to Cm in our tests, with or without rVV10, it missed over 50 measured formation enthalpies by 0.07 to 0.08 eV per atom and 147 volumes by 2.2% on average."}, "notes": ["A learned potential took the relaxation's first steps, and DFT finished it. No distortion of lower symmetry was looked for, except any that an order of spins or orbitals brings, so the crystal may be unstable against one.", "The values with spin–orbit coupling rest on a further run, with no atom moved and the spins started along c. All the others leave it out. With Pa to Cm we haven't tested the coupling's effect on the formation energy against measurement, and it can differ much between functionals and between programs.", "The hull is built from a list of measured and predicted phases of these elements, in the same method. Most of those were relaxed by a learned potential and then loosely by DFT, which in a few left the potential's cell as it was.", "In our tests the cohesive energies of Th to Cm missed by up to 1 eV per atom.", "Without spin–orbit coupling, which lowers free atoms of Tl, Pb, Bi and Po, the cohesive energy is too high.", "The density takes Pu's mass number as 244.", "A label such as Br1 counts that element's sites, in the structure's order.", "Our list of phases has no other structure of this formula, so none was compared.", "A partly filled 5f shell has several states in r²SCAN, and a calculation can end in one that is up to 0.1 eV per atom above the lowest, with another gap and another ranking of the magnetic orders.", "The moments on plutonium are the spins alone, without the orbital moment, which opposes the spin and is usually as large or larger. The real moments on plutonium, and their order, may be quite different, or they may vanish. With five 5f electrons plutonium's real moment is about 1 μB at most, and with six it is zero, so a larger spin here doesn't mean a larger real moment.", "Plutonium has no stable isotope, so this crystal is radioactive.", "Its two gaps alone don't show whether spin–orbit coupling has inverted the bands.", "With spin–orbit coupling a gap in r²SCAN+rVV10 is usually too narrow, unless the bands are inverted, so it needn't be nearer the real one than the gap without.", "r²SCAN+rVV10 can choose the wrong magnetic order, or give one to a crystal that really has none."], "caution": "Some of these results are doubtful; see the notes after them.", "structure": {"cell": {"a": 6.784, "b": 7.02, "c": 9.643, "alpha": 112.38, "beta": 91.73, "gamma": 104.1}, "sites": [["Tl", "1a", 0, 0, 0], ["Hg", "2i", 0.4783, 0.2323, 0.7987], ["Pu", "1b", 0, 0, 0.5], ["Br", "2i", 0.086, 0.7238, 0.2126], ["Br", "2i", 0.1519, 0.7977, 0.6675], ["Br", "2i", 0.4181, 0.2727, 0.5498], ["Br", "2i", 0.4885, 0.2759, 0.0698]], "relaxed_in": "r²SCAN+rVV10", "before_relaxation": {"source": "a calculated one from the Alexandria database", "space_group": "P-1", "cell": {"a": 7.004, "b": 7.899, "c": 9.614, "alpha": 110.34, "beta": 91.33, "gamma": 96.85}, "sites": [["Tl", "1a", 0, 0, 0], ["Hg", "2i", 0.4391, 0.2644, 0.8016], ["Pu", "1b", 0, 0, 0.5], ["Br", "2i", 0.1708, 0.7997, 0.2317], ["Br", "2i", 0.2263, 0.8711, 0.6803], ["Br", "2i", 0.3145, 0.305, 0.5606], ["Br", "2i", 0.4064, 0.2999, 0.0742]]}}, "values": {"formation_energy_eV_per_atom": -1.018, "energy_above_hull_meV_per_atom": 72, "cohesive_energy_eV_per_atom": 2.63, "band_gap_eV": 1.07, "gap_is_direct": true, "least_direct_gap_eV": 1.07, "density_g_per_cm3": 6.06, "volume_Å3_per_atom": 33.99, "magnetic_order": "ferromagnetic", "kind_of_order_is_decided_in_this_method": false, "net_moment_μB_per_formula_unit": 5.0, "formation_energy_with_spin_orbit_eV_per_atom": -0.99, "band_gap_with_spin_orbit_eV": 0.81, "dimensions_of_bonding": 2, "is_polar": false, "nearest_neighbours_Å": {"Hg–Br": 2.51, "Pu–Br": 2.84, "Tl–Br": 3.29}, "neighbours": {"Tl": "6 Br (2 at 3.29, 2 at 3.31 and 2 at 3.44 Å) [TlBr₆ octahedron, angles 70 to 110°]", "Hg": "5 Br (2 at 2.51 to 2.55 and 3 at 2.91 to 3.14 Å, the nearest two 164° apart)", "Pu": "6 Br (2 at 2.84, 2 at 2.89 and 2 at 2.92 Å) [PuBr₆ octahedron, angles 85 to 95°]", "Br1 and Br2": "1 Pu at 2.84 to 2.89 Å, 1 Hg at 2.91 to 3.07 Å and 1 Tl at 3.29 to 3.44 Å", "Br3": "1 Hg at 2.55 Å and 1 Pu at 2.92 Å", "Br4": "2 Hg at 2.51 and 3.14 Å and 1 Tl at 3.31 Å"}, "shortest_distances_of_other_pairs_Å": {"Hg–Pu": 3.84}, "lowest_mixture_of_other_formulas": [{"formula": "HgBr2", "space_group": "Cmc2_1", "share_of_atoms": 0.5, "formation_energy_eV_per_atom": -0.542, "structure_is_from": "the Materials Project"}, {"formula": "Tl2PuBr5", "space_group": "Pnma", "share_of_atoms": 0.333, "formation_energy_eV_per_atom": -1.49, "structure_is_from": "Alexandria"}, {"formula": "PuBr3", "space_group": "C2/m", "share_of_atoms": 0.167, "formation_energy_eV_per_atom": -1.936, "structure_is_from": "the Materials Project"}], "energy_above_that_mixture_meV_per_atom": 72}, "notes_on_the_results": {"notes": ["The crystal's relaxation moved far from the starting structure.", "Through its 6 Br, Tl shares edges with 2 Hg and 2 Pu, and corners with 4 Hg. Through its 5 Br, Hg shares edges with 1 Tl, 1 Hg and 1 Pu, and corners with 2 Tl and 1 Pu. Through its 6 Br, Pu shares edges with 2 Tl and 2 Hg, and corners with 2 Hg.", "The strongest bonds, judged by their lengths, form layers, and the shortest contact between those is Hg–Br at 3.14 Å.", "The formation energy is relative to hcp Tl, solid Hg, distorted δ-Pu (not its usual form, antiferromagnetic in r²SCAN+rVV10, unlike the real metal) and solid Br₂.", "The magnetic order is undecided, since the lowest states are too close to rank with confidence.", "The band gap is direct, at the zone-boundary point k = (0.5, −0.5, 0). Both edges of the gap belong to the majority spin. The valence bands are as high at the zone-boundary point k = (0.5, −0.5, 0.5), to within 0.01 eV. The conduction bands are as low at the zone-boundary point k = (0, 0.5, 0), to within 0.01 eV. r²SCAN puts the filled 5f levels of plutonium too high and the empty ones too low, so the real gap may be much wider than r²SCAN's, as it was by 1.5 to 2 eV in our tests of three dioxides. Here k is in the reciprocal axes of the conventional cell."]}, "run_times": {"relaxation_and_ground_state": ["The learned potential PET-OMat, first guess at the structure, which DFT may not use (12 atoms): 11 s on 4 vCPUs (AMD EPYC).", "r²SCAN+rVV10 single point, 18 runs (spin-polarised): from 37 s (12 atoms, 48 k-points, light settings) to 3.9 min (12 atoms, 24 k-points) on 16 vCPUs, summing to 26 min.", "r²SCAN+rVV10 single point, 6 runs (12 atoms, 18 k-points, spin-polarised, light settings): 1.7 to 2.0 min each on 4 vCPUs (Intel Xeon), summing to 11 min.", "r²SCAN+rVV10 relaxation, with its SCF unconverged, 4 runs (spin-polarised): from 91 s (12 atoms, 24 k-points) to 12 min (24 atoms, 56 k-points) on 16 vCPUs (Intel Xeon), summing to 24 min.", "r²SCAN+rVV10 relaxation, unconverged (12 atoms, 24 k-points, spin-polarised, 30 steps): 44 min on 16 vCPUs (Intel Xeon).", "r²SCAN+rVV10 relaxation (12 atoms, 24 k-points, spin-polarised, 2 steps): 4.1 min on 16 vCPUs (Intel Xeon).", "r²SCAN+rVV10 relaxation, 2 runs (spin-polarised, 2 steps): 7.8 min (12 atoms, 112 k-points) and 11 min (24 atoms, 56 k-points) on 32 vCPUs (Intel Xeon).", "r²SCAN+rVV10 single point with band energies, 3 runs (12 atoms, spin-polarised): from 2.9 min (18 k-points, bands at 16 k-points) to 9.7 min (112 k-points, bands at 105 k-points) on 16 vCPUs (Intel Xeon), summing to 22 min.", "r²SCAN+rVV10+SOC single point with band energies, 2 runs (12 atoms, 18 k-points): 7.8 min (bands at 16 k-points) and 13 min (with a search for the band edges over many further k-points) on 16 vCPUs (Intel Xeon).", "Together these used 48 vCPU-hours."]}}